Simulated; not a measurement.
{"material": "amorphous SiO₂/largely crystalline HfO₂ with an oxide layer of 50% W and 50% Zr, at 10.9×10¹⁴ cations/cm²", "family": "thinner and thicker dipole layers between amorphous silica and largely crystalline hafnia", "design": {"dopant": "Zr", "codopant": "W", "share": 50, "cations": 12}, "added_cations_1e14_per_cm2": {"W": 5.44, "Zr": 5.44}, "method": "Learned potentials made this structure. NEP89 quenched the two films, and PET-MAD relaxed them, and then, with every mass set to 25 u, melted the middle of the stack at 5000 K, held it at 3200 K for 4.5 ps, cooled it to 1400 K in 9 ps and then to 100 K, and relaxed it. r²SCAN at 500 eV (PAW, Γ point, dipole correction) then relaxed it for up to 12 steps, towards 0.12 eV/Å. Atoms tagged 0 stayed where the potentials put them, and those tagged 2 moved as one body. The undoped stacks' and crystalline oxides' values were calculated beforehand in the DFT code, with the same PAW files. A threshold shift is the vacuum step of a blank, which is the same stack with a layer of HfO₂, less this stack's. The blank's layer has as many cations as this one. What HSE06 adds to the blank is taken from a blank with eight. No cell was tested for whether bonds still join the silica to the hafnia.", "check_against_measurements": "At this dose the method failed its check. With La, Al and Y, mean shifts from the blank were 0.37 V off, where predicting no shift gives 0.29, though the three came out in the measured order. From the stack with no layer, which wasn't the check's zero, they were 0.20 V off. The measured values were interpolated or scaled from other doses, and the other elements and quantities are unchecked at this one. No measured shift was compared for W. No measured shift was compared for Zr.", "limits": "There is no silicon channel, gate metal or fixed charge, and the layer was put at the interface by hand. The potentials have no explicit long-range electrostatics. PET-MAD's energies favour large dipoles more than r²SCAN's do, so it probably exaggerates differences between layers. The slab's free faces can set its gap. The melt's height is fixed by an assumed volume for each oxide, which the added thickness mostly repeats.", "note": "This is one small glass. Its step scatters from glass to glass by 0.6 to 1.2 V, depending on the layer, so only the mean of many is a prediction. A state's shares are as the DFT code divides it among the atoms, and another division would give other shares.", "zero_of_the_shifts": "The blank only adds HfO₂ to HfO₂, which should shift nothing, yet its vacuum step lies 0.41 ± 0.05 V from that of the stack with no layer, for an unknown cause. So the zero of these shifts is unsure by about that much, and those from the blank were mostly more negative than the measured ones. This layer's mean shift is negative from the blank and positive from the stack with no layer, so the calculation doesn't show which way it moves a threshold.", "threshold_shift_of_all_cells_V": {"mean": -0.16, "standard_error": 0.068, "cells": 128, "mean_from_the_stack_with_no_layer": 0.25}, "r2SCAN": {"vacuum_step_hafnia_less_silica_eV": -1.659, "slab_gap_eV": 2.929, "highest_filled_state_shares": {"Si": 0.0, "O": 0.96, "Hf": 0.02, "Zr": 0.01, "W": 0.01}, "lowest_empty_state_shares": {"Si": 0.01, "O": 0.41, "Hf": 0.0, "Zr": 0.02, "W": 0.56}, "threshold_shift_V": -0.065, "largest_force_left_eV_per_angstrom": 0.116, "dopants": {"W": {"effective_coordination_number": 4.48, "oxygen_bond_angstrom": 1.831, "share_of_its_oxygens_on_Si": 0.14, "share_of_its_oxygens_on_Hf": 0.21}, "Zr": {"effective_coordination_number": 5.24, "oxygen_bond_angstrom": 2.081, "share_of_its_oxygens_on_Si": 0.16, "share_of_its_oxygens_on_Hf": 0.35}}, "Si_O_Si_bridges": 43, "oxygens_on_one_Si": 10, "O_O_bonds": 0}, "structure_from_the_learned_potentials": {"cell_angstrom": [10.5, 10.5, 32.0], "elements": "Si Si O O Si O O Si O Si Si Si O O O O Si Si O O O O Si O O O O O Si O Si O O O O O Si O Si O Si O O O O O O O O O Si O Si Si Si Si O Si O O O O O Si Si O O O O O O Si O O O O O O Hf O O O O O Hf O O Hf O Hf O O Hf O O O Hf Hf O Hf Hf O O Hf O O O O Hf Hf O Hf Hf Hf O O O O Hf O O O O O O O Hf O Hf Hf O O Hf O O O O Hf Hf Hf O Hf O O O O Zr O O O Zr Zr O O O Zr O W O O O O O Zr O O O O O Zr O O O O W O W O O O W O W O O W", "tags": "100111101110010111010010101001011010100111000111111010001110000100111010112212212112222221111121121222211212222121211112221111112122212121211122111111111111111111111111111111111111111111", "positions_angstrom": [[7.036, 9.117, 18.357], [10.06, 7.42, 6.445], [2.42, 7.739, 7.584], [3.729, 8.145, 9.899], [0.465, 10.288, 13.656], [0.631, 3.513, 9.566], [6.176, 5.666, 10.176], [6.4, 3.985, 6.992], [5.875, 0.041, 11.048], [2.356, 1.538, 12.072], [8.25, 2.339, 11.564], [7.18, 6.887, 6.139], [9.618, 8.591, 7.497], [3.951, 1.382, 12.238], [2.889, 2.609, 8.508], [0.617, 9.295, 9.722], [0.56, 3.646, 11.178], [7.438, 4.697, 9.767], [6.654, 5.325, 6.049], [0.316, 5.176, 11.673], [2.307, 5.9, 5.788], [6.117, 7.909, 5.409], [4.911, 5.238, 11.066], [0.992, 3.598, 6.982], [4.048, 4.249, 10.169], [8.722, 7.001, 5.58], [9.768, 7.578, 11.199], [6.251, 1.048, 8.556], [8.091, 9.01, 7.862], [5.62, 0.178, 13.801], [3.432, 8.661, 8.434], [1.978, 0.741, 10.715], [0.791, 6.056, 19.206], [0.709, 1.144, 8.429], [7.332, 3.474, 10.819], [4.889, 4.062, 7.561], [9.457, 6.052, 11.512], [2.571, 5.163, 8.262], [4.986, 8.916, 6.034], [1.802, 7.978, 11.666], [1.513, 0.077, 9.327], [1.611, 0.916, 13.354], [0.806, 8.001, 5.541], [0.138, 6.085, 7.206], [6.625, 2.439, 6.411], [5.12, 4.556, 12.527], [8.168, 1.126, 10.503], [8.533, 5.999, 12.88], [9.802, 2.782, 11.679], [8.757, 5.515, 10.155], [3.386, 8.011, 11.456], [2.778, 10.134, 8.427], [0.407, 8.691, 11.211], [1.266, 2.675, 8.317], [3.678, 4.028, 8.628], [6.469, 0.862, 6.931], [4.125, 6.548, 11.72], [4.916, 0.082, 12.361], [6.064, 8.411, 19.443], [7.447, 4.266, 8.191], [7.717, 10.283, 6.875], [4.834, 8.659, 7.64], [3.55, 8.438, 5.347], [6.945, 0.301, 9.864], [1.484, 5.181, 7.037], [7.299, 7.582, 7.625], [1.915, 3.089, 11.872], [7.671, 9.438, 9.356], [6.837, 5.512, 16.338], [5.354, 0.035, 6.006], [9.755, 0.376, 14.517], [2.321, 7.546, 5.969], [1.812, 9.525, 21.442], [1.942, 2.591, 17.18], [3.636, 4.322, 26.602], [6.082, 7.816, 26.65], [7.672, 0.912, 22.977], [6.402, 6.064, 24.838], [7.518, 0.816, 25.118], [2.626, 2.549, 20.856], [3.681, 6.061, 24.641], [7.31, 9.62, 21.315], [2.424, 7.659, 23.015], [8.935, 9.564, 24.641], [7.519, 4.315, 25.124], [8.889, 7.816, 26.598], [3.635, 0.817, 26.593], [2.27, 7.813, 25.119], [6.077, 0.812, 26.642], [1.23, 4.224, 20.335], [7.905, 2.414, 20.621], [10.298, 0.745, 23.01], [8.993, 9.733, 22.468], [8.216, 4.089, 14.757], [8.883, 0.818, 26.594], [2.43, 8.223, 19.187], [1.148, 7.544, 20.872], [10.183, 6.064, 26.227], [10.097, 8.046, 22.165], [2.27, 4.315, 25.124], [4.935, 9.562, 26.221], [6.4, 2.566, 24.835], [1.155, 9.565, 24.839], [6.805, 4.314, 20.84], [0.053, 3.064, 19.056], [6.081, 4.311, 26.653], [9.744, 0.452, 20.689], [8.929, 2.569, 24.641], [4.932, 6.062, 26.229], [2.267, 0.816, 25.122], [3.68, 2.572, 24.643], [9.121, 6.216, 22.513], [7.522, 7.814, 25.123], [3.843, 2.482, 22.474], [1.151, 6.063, 24.832], [2.491, 0.936, 23.02], [2.759, 6.62, 16.665], [7.723, 7.781, 23.028], [9.033, 2.378, 22.522], [8.887, 4.322, 26.599], [3.683, 9.562, 24.637], [1.15, 2.564, 24.832], [6.214, 9.38, 16.968], [5.576, 5.721, 21.686], [2.975, 4.3, 22.951], [8.109, 4.279, 22.774], [1.147, 1.014, 21.362], [0.243, 2.938, 21.666], [10.182, 9.563, 26.228], [3.78, 6.138, 22.499], [0.832, 7.812, 26.649], [0.826, 0.816, 26.651], [4.932, 2.564, 26.228], [5.697, 2.836, 21.855], [0.83, 4.312, 26.649], [4.384, 1.101, 16.631], [3.639, 7.815, 26.592], [3.451, 9.518, 22.567], [10.181, 2.565, 26.226], [6.523, 7.715, 21.242], [4.784, 0.464, 22.101], [6.312, 0.936, 20.862], [6.406, 9.563, 24.83], [8.929, 6.066, 24.641], [1.123, 8.994, 14.321], [5.347, 3.879, 19.488], [2.937, 6.303, 18.533], [0.056, 2.925, 15.191], [6.18, 6.594, 14.174], [7.004, 1.075, 15.738], [3.88, 2.525, 18.415], [2.429, 8.288, 15.602], [2.329, 9.886, 16.984], [10.482, 8.447, 19.421], [0.631, 8.125, 16.941], [9.096, 1.389, 18.958], [4.065, 9.186, 12.302], [1.223, 9.628, 18.359], [10.405, 9.851, 12.19], [2.755, 4.272, 18.894], [1.789, 0.508, 19.388], [0.312, 5.63, 21.653], [10.199, 0.075, 17.904], [8.622, 1.921, 14.894], [7.439, 0.153, 18.921], [8.218, 8.069, 18.025], [3.214, 6.977, 14.024], [9.038, 6.717, 15.61], [9.064, 2.375, 17.1], [9.903, 6.989, 17.84], [2.752, 6.122, 20.811], [4.792, 8.072, 22.179], [0.056, 5.015, 17.008], [4.192, 4.671, 15.067], [0.295, 3.255, 16.932], [7.939, 6.21, 20.903], [6.067, 4.835, 17.854], [5.199, 3.438, 17.1], [5.016, 6.202, 18.325], [4.227, 9.192, 15.333], [5.438, 0.036, 15.735], [4.934, 1.238, 19.469], [7.901, 5.799, 14.675], [7.591, 4.706, 18.844], [7.788, 2.015, 13.051], [4.543, 5.8, 13.865]]}, "structure_after_r2SCAN": {"cell_angstrom": [10.5, 10.5, 32.0], "elements": "Si Si O O Si O O Si O Si Si Si O O O O Si Si O O O O Si O O O O O Si O Si O O O O O Si O Si O Si O O O O O O O O O Si O Si Si Si Si O Si O O O O O Si Si O O O O O O Si O O O O O O Hf O O O O O Hf O O Hf O Hf O O Hf O O O Hf Hf O Hf Hf O O Hf O O O O Hf Hf O Hf Hf Hf O O O O Hf O O O O O O O Hf O Hf Hf O O Hf O O O O Hf Hf Hf O Hf O O O O Zr O O O Zr Zr O O O Zr O W O O O O O Zr O O O O O Zr O O O O W O W O O O W O W O O W", "tags": "100111101110010111010010101001011010100111000111111010001110000100111010112212212112222221111121121222211212222121211112221111112122212121211122111111111111111111111111111111111111111111", "positions_angstrom": [[7.269, 8.999, 18.356], [10.06, 7.42, 6.445], [2.42, 7.739, 7.584], [3.758, 8.143, 9.89], [0.612, 10.231, 13.696], [0.662, 3.512, 9.572], [6.238, 5.632, 10.189], [6.4, 3.985, 6.992], [5.93, 0.051, 11.058], [2.426, 1.53, 12.074], [8.327, 2.307, 11.569], [7.18, 6.887, 6.139], [9.618, 8.591, 7.497], [4.018, 1.37, 12.244], [2.889, 2.609, 8.508], [0.658, 9.293, 9.748], [0.629, 3.629, 11.184], [7.492, 4.665, 9.774], [6.654, 5.325, 6.049], [0.407, 5.164, 11.658], [2.307, 5.9, 5.788], [6.117, 7.909, 5.409], [4.958, 5.227, 11.064], [0.992, 3.598, 6.982], [4.063, 4.272, 10.161], [8.722, 7.001, 5.58], [9.84, 7.548, 11.168], [6.251, 1.048, 8.556], [8.091, 9.01, 7.862], [5.703, 0.155, 13.812], [3.432, 8.661, 8.434], [2.018, 0.75, 10.714], [1.033, 5.93, 19.232], [0.709, 1.144, 8.429], [7.401, 3.451, 10.84], [4.889, 4.062, 7.561], [9.543, 6.021, 11.477], [2.571, 5.163, 8.262], [4.986, 8.916, 6.034], [1.881, 7.93, 11.673], [1.526, 0.088, 9.336], [1.692, 0.905, 13.357], [0.806, 8.001, 5.541], [0.138, 6.085, 7.206], [6.625, 2.439, 6.411], [5.168, 4.504, 12.511], [8.224, 1.116, 10.48], [8.648, 5.948, 12.856], [9.875, 2.761, 11.684], [8.826, 5.473, 10.134], [3.465, 7.997, 11.455], [2.778, 10.134, 8.427], [0.488, 8.651, 11.225], [1.266, 2.675, 8.317], [3.678, 4.028, 8.628], [6.469, 0.862, 6.931], [4.244, 6.561, 11.718], [4.984, 0.073, 12.377], [6.308, 8.297, 19.459], [7.447, 4.266, 8.191], [7.717, 10.283, 6.875], [4.834, 8.659, 7.64], [3.55, 8.438, 5.347], [6.976, 0.31, 9.86], [1.484, 5.181, 7.037], [7.299, 7.582, 7.625], [1.986, 3.08, 11.874], [7.676, 9.435, 9.352], [7.081, 5.431, 16.338], [5.354, 0.035, 6.006], [9.888, 0.285, 14.567], [2.321, 7.546, 5.969], [2.046, 9.386, 21.485], [2.185, 2.505, 17.171], [3.908, 4.178, 26.623], [6.353, 7.672, 26.67], [7.922, 0.771, 23.001], [6.673, 5.92, 24.858], [7.79, 0.672, 25.138], [2.864, 2.42, 20.894], [3.952, 5.917, 24.662], [7.559, 9.483, 21.338], [2.678, 7.517, 23.041], [9.207, 9.42, 24.661], [7.791, 4.172, 25.144], [9.161, 7.673, 26.619], [3.907, 0.673, 26.613], [2.542, 7.67, 25.14], [6.348, 0.668, 26.663], [1.465, 4.09, 20.346], [8.141, 2.283, 20.629], [10.548, 0.609, 23.039], [9.24, 9.596, 22.479], [8.47, 4.036, 14.753], [9.155, 0.674, 26.615], [2.665, 8.095, 19.235], [1.382, 7.401, 20.904], [10.455, 5.92, 26.247], [10.33, 7.903, 22.187], [2.542, 4.172, 25.144], [5.206, 9.418, 26.242], [6.672, 2.422, 24.856], [1.427, 9.421, 24.86], [7.035, 4.178, 20.844], [0.308, 2.931, 19.047], [6.352, 4.167, 26.674], [9.972, 0.344, 20.732], [9.2, 2.426, 24.662], [5.204, 5.919, 26.25], [2.538, 0.672, 25.142], [3.951, 2.428, 24.664], [9.351, 6.072, 22.528], [7.793, 7.67, 25.144], [4.088, 2.343, 22.489], [1.423, 5.92, 24.853], [2.744, 0.798, 23.043], [2.978, 6.533, 16.711], [7.961, 7.638, 23.045], [9.274, 2.234, 22.532], [9.159, 4.178, 26.62], [3.955, 9.418, 24.658], [1.422, 2.421, 24.853], [6.445, 9.283, 16.974], [5.818, 5.582, 21.7], [3.225, 4.16, 22.98], [8.354, 4.137, 22.8], [1.394, 0.882, 21.393], [0.472, 2.804, 21.669], [10.454, 9.42, 26.249], [4.029, 5.998, 22.514], [1.103, 7.668, 26.67], [1.098, 0.672, 26.671], [5.204, 2.421, 26.249], [5.94, 2.689, 21.86], [1.102, 4.168, 26.67], [4.585, 0.987, 16.638], [3.911, 7.671, 26.612], [3.698, 9.376, 22.583], [10.453, 2.421, 26.247], [6.768, 7.583, 21.253], [5.013, 0.32, 22.078], [6.548, 0.796, 20.859], [6.678, 9.419, 24.85], [9.201, 5.922, 24.661], [1.349, 8.986, 14.368], [5.594, 3.764, 19.49], [3.187, 6.174, 18.563], [0.267, 2.808, 15.195], [6.355, 6.527, 14.185], [7.194, 0.973, 15.736], [4.144, 2.418, 18.407], [2.638, 8.192, 15.626], [2.59, 9.764, 17.045], [10.715, 8.314, 19.451], [0.846, 8.036, 16.967], [9.332, 1.27, 18.964], [4.129, 9.178, 12.306], [1.476, 9.501, 18.408], [10.51, 9.772, 12.256], [3.007, 4.149, 18.929], [2.04, 0.38, 19.437], [0.544, 5.494, 21.674], [10.459, -0.036, 17.946], [8.784, 1.853, 14.895], [7.689, 0.02, 18.937], [8.455, 7.953, 18.027], [3.354, 6.865, 14.06], [9.265, 6.657, 15.56], [9.292, 2.262, 17.117], [10.144, 6.874, 17.865], [2.988, 5.977, 20.84], [5.026, 7.931, 22.175], [0.286, 4.906, 17.02], [4.464, 4.629, 15.14], [0.527, 3.144, 16.929], [8.181, 6.074, 20.917], [6.328, 4.726, 17.85], [5.493, 3.305, 17.106], [5.263, 6.078, 18.332], [4.457, 9.048, 15.357], [5.635, -0.072, 15.742], [5.178, 1.128, 19.467], [8.102, 5.737, 14.666], [7.842, 4.591, 18.848], [7.907, 1.956, 13.065], [4.717, 5.733, 13.89]]}, "run_times": ["melt and quench of 2 cells with the learned potential PET-MAD, 64 runs (186 atoms): 4,592 to 6,851 s each on 4 vCPUs (AMD EPYC).", "r²SCAN relaxation, 128 runs (186 atoms): 148 to 1,033 s each on 16 vCPUs (AMD EPYC, Intel Xeon).", "HSE06 single point, 4 runs (186 atoms): 611 to 1,264 s each on 16 vCPUs (AMD EPYC, Intel Xeon)."]}